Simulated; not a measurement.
{"formula": "SrHf4Te8", "space_group": "C2/m", "property": "plasma frequency and Fermi velocity", "method": {"name": "r²SCAN+rVV10", "program": "The DFT code and BoltzTraP2 26.3.1", "known_error": "In our tests on 28 metals, its plasma frequencies missed the measured ones by 13% in the median and were mostly too high, most of all in the magnets Fe and FeSn, at 1.7 and 2.6 times the measured."}, "notes": ["BoltzTraP2 interpolated the bands from 375 irreducible k-points. The sums over the Fermi surface are at 300 K, without spin–orbit coupling. The plasma frequency is Drude's, unscreened. All electrons are taken to have one mean free path λ, which isn't calculated. Correlations that make electrons heavier are left out."], "values": {"plasma_frequency_eV": 2.68, "rms_fermi_velocity_1e5_m_per_s": 5.0, "resistivity_times_mean_free_path_1e-16_ohm_m2": 35.1, "lowest_plasma_frequency_eV": 0.43, "highest_plasma_frequency_eV": 3.31, "resistivity_times_mean_free_path_along_best_axis_1e-16_ohm_m2": 23.5, "resistivity_times_mean_free_path_along_worst_axis_1e-16_ohm_m2": 994}, "structure": {"cell": {"a": 13.856, "b": 8.003, "c": 10.423, "beta": 130.85}, "sites": [["Sr", "2a", 0, 0, 0], ["Hf", "4h", 0, 0.2632, 0.5], ["Hf", "4i", 0.2547, 0, 0.5006], ["Te", "4i", 0.0237, 0, 0.7113], ["Te", "4i", 0.4711, 0, 0.2706], ["Te", "8j", 0.2262, 0.2556, 0.279]], "relaxed_in": "r²SCAN+rVV10", "starting_structure": "a calculated one from the Alexandria database"}, "ground_state": {"method": "r²SCAN+rVV10", "program": "dft", "energy_above_hull_meV_per_atom": 42, "magnetic_order": "none"}, "notes_on_the_results": {"notes": ["The plasma frequency is 3.31 eV along a, 3.22 along b and 0.43 normal to the ab plane, with a root mean square of 2.68. On their own k-mesh, these sums have 0.37 states per eV and atom at the Fermi level.", "The resistivity times λ is 23.5 × 10⁻¹⁶ Ω m² along a, 23.9 along b and 994 normal to the ab plane, with a harmonic mean of 35.1."]}, "run_times": {"this_property": ["r²SCAN+rVV10 single point with band energies, 5 runs (13 atoms, 100 k-points): from 29 s (bands at 55 k-points) to 2.0 min (bands at 375 k-points) on 16 vCPUs, summing to 5.0 min.", "BoltzTraP2, band interpolation and Boltzmann transport, 3 runs (13 atoms, 4 bands): from 2 s (55 irreducible k-points) to 2 s (375 irreducible k-points) on 4 vCPUs (AMD EPYC), summing to 6 s.", "Together these used 81 vCPU-minutes."]}}